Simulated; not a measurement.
{"formula": "Nb3WRe", "space_group": "Cmcm", "property": "optical response and colour of a metal", "method": {"name": "r²SCAN", "program": "dft", "known_error": "In our tests on 21 metals, its reflectance near 633 nm missed the measured one by 4 percentage points in the median, but by 19 to 28 in copper, TiN and AuAl₂, and in an earlier test by 38 in VN."}, "notes": ["The spectrum is that of independent particles, without local fields or spin–orbit coupling. The free electrons' damping isn't calculated, but taken as 0.1 eV. The transitions between bands are smeared by 0.1 eV, and their lifetimes, which would smooth peaks and dips, are left out.", "A reflectance is a flat surface's at normal incidence, and the colour is that of its mirror reflection in daylight. They and ε are means over polarisations. The film is free-standing and has that mean ε, and the sunlight is AM1.5G. The sphere is far smaller than the wavelength, and a value for a range is a mean over photon energy.", "The lowest plasmon is taken as the first energy at which ε₁ rises through zero with an ε₂ under 2, or under 5 if that zero is sharp. The strongest peak of energy loss can lie far higher. Over 8 eV ε₁ often grazes zero, so the plasmon can be many eV wide, and another zero could have counted. Its energy hasn't been tested against measurement."], "structure": {"cell": {"a": 4.552, "b": 16.202, "c": 4.551}, "sites": [["Nb", "4c", 0, 0.0537, 0.25], ["Nb", "4c", 0, 0.2497, 0.25], ["Nb", "4c", 0, 0.446, 0.25], ["W", "4c", 0, 0.8498, 0.25], ["Re", "4c", 0, 0.6504, 0.25]], "relaxed_in": "r²SCAN", "starting_structure": "a calculated one from the Alexandria database"}, "values": {"unscreened_plasma_energy_of_free_electrons_eV": 6.17, "least_unscreened_plasma_energy_over_polarisations_eV": 4.97, "polarisation_of_plasmon_and_onset": "along c", "lowest_plasmon_eV": 14.2, "interband_onset_eV": null, "reflectance_percent": {"450 nm": 57, "550 nm": 58, "633 nm": 61, "650 nm": 61}, "permittivity_at_633_nm": {"ε1": -2.6, "ε2": 28}, "interband_ε2": {"0.5 eV": 69, "0.75 eV": 43, "1 eV": 49, "1.25 eV": 36, "1.5 eV": 34, "2 eV": 27, "3 eV": 22, "5 eV": 22}, "plasmonic_quality_−ε1/ε2_at_633_nm": 0.09, "colour_CIELAB": {"L*": 81, "a*": 2, "b*": 1, "C*": 2}, "sunlight_absorbed_by_an_opaque_piece_percent": 35, "daylight_through_a_10_nm_film_percent": 16, "width_of_hyperbolic_range_eV": 0.0, "absorption_of_a_small_sphere_in_water_um2_per_um3": {"400 to 700 nm": 10, "700 to 1350 nm": 3.8}, "mean_interband_ε2_from_800_to_2500_nm": 43}, "ground_state": {"method": "r²SCAN", "program": "dft", "energy_above_hull_meV_per_atom": 4, "magnetic_order": "none"}, "notes_on_the_results": {"notes": ["The free electrons' plasma energy is 6.17 eV (6.6 along a, 5.0 along b and 6.7 along c). The plasmon is given for light polarised along c, where the crystal conducts best. That polarisation's ε₁ first rises through zero at 2.38 eV, but with an ε₂ of 25 that is too damped to count as a plasmon. The lowest zero that is sharp, or has little loss, is the plasmon at 14.20 eV.", "Up to 8 eV, the mean ε₂ of the transitions between bands has a local peak of 24 at 4.8 eV. For light polarised along c, the ε₂ of the transitions between bands is already over 1 at 0.3 eV, the lowest energy that is looked at, so no onset is given. A clear window, in which it stays under 1 just above the plasmon, is looked for only where the plasmon lies under 5 eV.", "The absorption of a small sphere of it in water has no strong, clear peak between 0.5 and 5 eV, but rises to 24 μm² per μm³ by 5 eV. The sphere's plasmon needs ε₁ near −3.5 and a small ε₂.", "From 2.63 eV to 2.88 eV, ε₁ is negative for one polarisation and positive for another, and that is the widest of several such stretches. But to count as hyperbolic it has to be larger in size than ε₂ in both, and no such range is 0.05 eV wide. Within that stretch it comes nearest at 2.78 eV, where ε is −1.1 + 25i along a, 0.99 + 23i along b and −0.82 + 25i along c."]}, "run_times": {"this_property": ["r²SCAN single point with independent-particle optics (10 atoms, 384 k-points, 192-point k-mesh for the optics, 171 bands, k·p interpolation between the k-points): 2.4 min on 4 vCPUs (Intel Xeon)."]}}